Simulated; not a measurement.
{"formula": "Sr2InReO6", "space_group": "P2_1/c", "property": "relaxed structure and formation energy", "method": {"name": "r²SCAN", "program": "dft", "known_error": "On oxides and halides in our tests, it missed measured formation enthalpies by 0.07 eV per atom and volumes by 1% on average. Its competing phases and elements may have used any of our builds. Put on one zero, their energies agreed within 0.13 meV per atom in nine of ten, but about one magnetic run in fifty ended in another state."}, "notes": ["A learned potential took the relaxation's first steps, and DFT finished it. No distortion of lower symmetry was looked for, except any that an order of spins or orbitals brings, so the crystal may be unstable against one.", "The values with spin–orbit coupling rest on a further run, with no atom moved and the spins started along c. All the others leave it out.", "The hull is built from a list of measured and predicted phases of these elements, in the same method. Most of those were relaxed by a learned potential and then loosely by DFT, which in a few left the potential's cell as it was.", "In our tests the cohesive energies of 22 transition metals missed by 0.4 eV per atom on average, and a compound carries its elements' errors in proportion.", "A label such as O1 counts that element's sites, in the structure's order.", "The magnetic orders were compared without spin–orbit coupling, which is strong on Re, and can change which is lowest.", "r²SCAN can choose the wrong magnetic order, or give one to a crystal that really has none."], "caution": "Some of these results are doubtful; see the notes after them.", "structure": {"cell": {"a": 5.714, "b": 5.737, "c": 9.912, "beta": 125.65}, "sites": [["Sr", "4e", 0.2558, 0.0312, 0.7489], ["In", "2a", 0, 0, 0], ["Re", "2d", 0.5, 0, 0.5], ["O", "4e", 0.1964, 0.0126, 0.2628], ["O", "4e", 0.259, 0.7074, 0.0382], ["O", "4e", 0.335, 0.2273, 0.0331]], "relaxed_in": "r²SCAN", "before_relaxation": {"source": "a calculated one from the Open Quantum Materials Database", "space_group": "P2_1/c", "cell": {"a": 5.7, "b": 5.747, "c": 9.883, "beta": 125.13}, "sites": [["Sr", "4e", 0.257, 0.0368, 0.7499], ["In", "2a", 0, 0, 0], ["Re", "2d", 0.5, 0, 0.5], ["O", "4e", 0.1871, 0.0185, 0.2615], ["O", "4e", 0.2604, 0.6998, 0.0383], ["O", "4e", 0.3432, 0.2204, 0.04]]}}, "values": {"formation_energy_eV_per_atom": -2.389, "energy_above_hull_meV_per_atom": 37, "cohesive_energy_eV_per_atom": 5.45, "band_gap_eV": 0.1, "gap_is_direct": false, "least_direct_gap_eV": 0.29, "density_g_per_cm3": 7.2, "volume_Å3_per_atom": 13.2, "magnetic_order": "ferromagnetic", "kind_of_order_is_decided_in_this_method": true, "net_moment_μB_per_formula_unit": 2.0, "formation_energy_with_spin_orbit_eV_per_atom": -2.385, "band_gap_with_spin_orbit_eV": 0.11, "dimensions_of_bonding": 3, "is_polar": false, "nearest_neighbours_Å": {"Re–O": 1.95, "In–O": 2.12, "Sr–O": 2.51}, "neighbours": {"Sr": "10 O at 2.51 to 3.21 Å [2 more O at 3.35 to 3.41 Å]", "In": "6 O (2 at 2.12, 2 at 2.15 and 2 at 2.18 Å) [InO₆ octahedron]", "Re": "6 O (4 at 1.95 and 2 at 2.02 Å) [ReO₆ octahedron]", "O1": "1 Re at 1.95 Å, 1 In at 2.15 Å (Re–O–In 158°) and 4 Sr (2 at 2.53 to 2.65 and 2 at 3.15 to 3.21 Å)", "O2": "1 Re at 2.02 Å, 1 In at 2.12 Å (Re–O–In 156°) and 3 Sr (1 at 2.51, 1 at 2.75 and 1 at 2.83 Å)", "O3": "1 Re at 1.95 Å, 1 In at 2.18 Å (Re–O–In 157°) and 3 Sr (1 at 2.54, 1 at 2.80 and 1 at 2.81 Å)"}, "shortest_distances_of_other_pairs_Å": {"Sr–In": 3.35, "Sr–Re": 3.37, "Sr–Sr": 3.99}, "lowest_mixture_of_other_formulas": [{"formula": "SrIn2O4", "space_group": "Pnma", "share_of_atoms": 0.35, "formation_energy_eV_per_atom": -2.242, "structure_is_from": "the Materials Project"}, {"formula": "SrReO3", "space_group": "C2/m", "share_of_atoms": 0.333, "formation_energy_eV_per_atom": -2.375, "structure_is_by_analogy": true}, {"formula": "Sr5Re2O12", "space_group": "R-3c", "share_of_atoms": 0.317, "formation_energy_eV_per_atom": -2.682, "structure_is_from": "the Materials Project"}], "energy_above_that_mixture_meV_per_atom": 37}, "notes_on_the_results": {"notes": ["Through its 10 O, Sr shares faces with 2 Sr, 2 In and 2 Re, edges with 4 Sr, 2 In and 2 Re, and corners with 8 Sr. Through its 6 O, In shares faces with 4 Sr, edges with 4 Sr, and corners with 6 Re. Through its 6 O, Re shares faces with 4 Sr, edges with 4 Sr, and corners with 6 In.", "The formation energy is relative to fcc Sr (ferromagnetic in r²SCAN, unlike the real metal; the moments lower that metal by about 8 meV per Sr atom), tetragonal In, hcp Re and O₂ molecules.", "Another structure of this formula, one from the Materials Project in space group Fm-3m, lies 35 meV per atom above the crystal.", "The band gap is indirect, from a point near k = (0.5, 0.45, −1) to the zone-boundary point k = (0.5, 0, −1). Both edges of the gap belong to the majority spin. The least direct gap within one spin lies at the zone-boundary point k = (0.5, 0, −1). Here k is in the reciprocal axes of the conventional cell.", "Spin–orbit coupling changes the gap by at most a third, and on average narrows the direct gaps by under a third of the least one, so the bands are taken not to be inverted by it.", "Without a U, the gap in r²SCAN of a compound with moments on an open d shell can be several times too narrow."]}, "run_times": {"relaxation_and_ground_state": ["r²SCAN single point, 2 runs (20 atoms): 17 s (72 k-points, light settings) and 34 s (36 k-points, spin-polarised) on 4 vCPUs (AMD EPYC).", "r²SCAN single point, 20 runs (spin-polarised): from 9 s (20 atoms, 72 k-points, light settings) to 1.8 min (40 atoms, 96 k-points) on 16 vCPUs (AMD EPYC), summing to 10 min.", "r²SCAN relaxation, 3 runs (spin-polarised): from 42 s (40 atoms, 36 k-points, 7 steps) to 64 s (20 atoms, 150 k-points, 10 steps) on 16 vCPUs (AMD EPYC), summing to 2.7 min.", "r²SCAN single point with band energies, 4 runs (20 atoms, spin-polarised): from 14 s (48 k-points, bands at 18 k-points) to 50 s (192 k-points, bands at 160 k-points) on 16 vCPUs (AMD EPYC), summing to 2.0 min.", "r²SCAN+SOC single point with band energies, 2 runs (20 atoms, 48 k-points): 1.7 min (bands at 18 k-points) and 7.2 min (with a search for the band edges over many further k-points) on 16 vCPUs (AMD EPYC).", "Together these used 6.4 vCPU-hours."]}}